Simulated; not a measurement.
{"title": "Diffusion of Pd through ZrSi₂, by Si vacancies", "series": ["Guests in ZrSi₂, on the Si site", "Pd in silicides, on a non-metal's site"], "method": "Plane-wave PAW DFT in our DFT code, in a neutral periodic cell of the ideal crystal, of fixed size, at 0 K, with no zero-point energy or spin–orbit coupling. The learned potential PET-MAD-S 1.6 proposed starting structures, and gives none of the values. r²SCAN relaxed them with quicker settings: a 2×2×2 k-mesh, a smearing of 0.2 eV, coarser grids, larger cores for a host's late metals, and plane waves that fade out around 390 eV. r²SCAN's energies are single points at those structures, on a 5×5×5 mesh (interpolated from a coarser one) with that cutoff at 390 eV and a search for lower electronic and magnetic states, and are extrapolated from a smearing of 0.1 eV to none. PBEsol, RPBE and optB86b-vdW gave single points on the coarse mesh, with spin only where r²SCAN has moments and with those structures stretched to each one's own lattice, and take r²SCAN's correction for the mesh.", "search": "The potential found 57 forms and tried 165 paths between them. r²SCAN then made 45 relaxations, screened the saddles that could matter by single points, and made 28 climbing-image elastic bands, from bent starts. No saddle's vibrations were calculated. The search allows one vacancy, within 5.1 Å of the guest, and at most one host atom on a wrong site, so it leaves out clusters of vacancies. This is diffusion through the perfect lattice, while in a real film grain boundaries are often much faster.", "definitions": "The migration barrier is the highest saddle of the lowest path found on which the guest can travel without end, over the defect's lowest form. The pair has to travel as a whole, so the vacancy must also get round the guest, or leave it and come back. A binding energy is positive where the two attract. The activation energies are the highest saddle over the lone guest on its site, with and without the cost of making the vacancy, and hold at low temperature while few guests are paired. But where a vacancy costs less than the binding energy, most guests on these sites are paired in equilibrium, so the one with equilibrium vacancies counts from the pair, and equals the migration barrier. Clusters aren't allowed for. A guest that prefers another sort of site has to pay that difference too. A removed host atom goes to a reservoir at either of two limits. Each is where the host meets that pure element (hexagonal close-packed Zr; diamond-cubic Si) or, if that comes first, where the other element's vacancies cost nothing. Each method has its own limits, which are named as in r²SCAN. These are outer bounds, which ignore antisites, the host's other compounds and any that the guest would form. A relaxation volume is by how much the defect would swell the crystal at a fixed shape (which the bulk modulus also assumes), and directions are on the conventional cell's three axes.", "known_errors": "Against measurements, the main method's activation energies with equilibrium vacancies, taken at a pure element's chemical potential or midway between the two and not at these records' narrower limits, were 51% off on average (2.25 eV, and at worst 101% too high, for Mo in MoSi₂) for 10 cases in TiC, ZrC, NbC, NiAl, MoSi₂, TiSi₂, CoSi₂ and TiN, and 9 were too high. That misses our mark for the values. The other functionals erred alike. The cell's size and the search's limits explain a part. The rest, which wasn't tested, is probably that real samples are off stoichiometry, and diffuse by clusters of defects or along boundaries. So diffusion in a real film may be many decades faster. The barrier wasn't checked apart from the other terms. In tests, a final mesh 1.6 times as dense moved 9 barriers by 0.01 eV on average (0.4% of their size, and 0.03 eV at most), and 21 vacancies' formation energies by 0.03 eV on average (1.4% of their size, and 0.13 eV at most). Cells of twice the size moved 14 barriers by 0.09 eV on average (3.0% of their size, and 0.39 eV at most), and 12 vacancies' formation energies by 0.07 eV on average (2.3% of their size, and 0.29 eV at most). VASP in our DFT code's place moved 7 barriers by 0.01 eV on average (0.3% of their size, and 0.02 eV at most), and 4 vacancies' formation energies by 0.01 eV on average (0.3% of their size, and 0.02 eV at most). The search can miss a lower path or form. Of 53 routes that a test searched again, twice as hard and with other potentials, 4 ended with a saddle or a resting form over 0.1 eV lower, and 2 with one that much higher, by up to 23% of the barrier. Binding energies are less sure in proportion. The denser mesh moved 7 of them by 0.03 eV on average (9% of their size, and 0.06 eV at most), and the larger cells moved 10 by 0.04 eV (10%, and 0.14 eV at most).", "host": {"name": "ZrSi₂", "structure": "ZrSi₂ type (C49)", "space_group": "Cmcm (63)", "r²SCAN lattice constants, Å": [3.688, 14.868, 3.666], "r²SCAN bulk modulus, GPa": 133, "supercell": "120 sites, at least 13.93 Å from their images", "formation energy, eV per atom": {"r²SCAN": -0.66, "PBEsol": -0.76, "RPBE": -0.63, "optB86b-vdW": -0.67}, "r²SCAN mean Bader charges, e": {"Zr": 1.44, "Si": -0.72}, "r²SCAN chemical potentials, in eV from the pure elements'": {"Zr-rich (where Si vacancies cost nothing)": {"Zr": -0.4, "Si": -0.79}, "Si-rich": {"Zr": -1.99, "Si": 0.0}}}, "values": {"migration barrier, eV": {"r²SCAN": 1.41, "PBEsol": 1.46, "RPBE": 1.26, "optB86b-vdW": 1.34}, "vacancy's formation energy, eV": {"against pure Si": {"r²SCAN": 0.79, "PBEsol": 1.18, "RPBE": 0.83, "optB86b-vdW": 1.02}, "Zr-rich (where Si vacancies cost nothing)": {"r²SCAN": 0.0, "PBEsol": 0.04, "RPBE": 0.0, "optB86b-vdW": 0.02}, "Si-rich": {"r²SCAN": 0.79, "PBEsol": 1.18, "RPBE": 0.83, "optB86b-vdW": 1.02}}, "activation energy with equilibrium vacancies, eV": {"Zr-rich (where Si vacancies cost nothing)": {"r²SCAN": 1.68, "PBEsol": 1.75, "RPBE": 1.49, "optB86b-vdW": 1.59}, "Si-rich": {"r²SCAN": 2.47, "PBEsol": 2.89, "RPBE": 2.31, "optB86b-vdW": 2.59}}, "binding energy of the lowest pair, eV": {"r²SCAN": -0.26, "PBEsol": -0.25, "RPBE": -0.22, "optB86b-vdW": -0.23}, "activation energy at a fixed concentration of vacancies, eV": {"r²SCAN": 1.68, "PBEsol": 1.71, "RPBE": 1.49, "optB86b-vdW": 1.57}, "the path's highest hop that moves the guest": {"in which": "the guest moves 2.59 Å", "its top over the lowest pair, eV": {"r²SCAN": 1.41, "PBEsol": 1.46, "RPBE": 1.26, "optB86b-vdW": 1.34}}, "directions": "That barrier is for travel within the (0 1 0) plane or any equivalent. A vacancy that goes further than 5.1 Å from the guest wasn't tried, and might open more directions at that barrier.", "migration barrier in all three dimensions (an upper bound), eV": {"r²SCAN": 2.26, "PBEsol": 2.37, "RPBE": 2.19, "optB86b-vdW": 2.36}, "agreement": "r²SCAN, PBEsol, RPBE and optB86b-vdW put the migration barrier from 1.26 to 1.46 eV, a spread of 14% of r²SCAN's value."}, "rates": {"about": "Each is log₁₀ of a rate in s⁻¹, as ν exp(−E/kT) with that functional's energy. ν is 2 THz, the frequency in a sine-shaped well of the limiting hop's r²SCAN height, length and mass. That leaves out the entropy and the number of equivalent hops, which can add two or more decades, and an error of 0.1 eV is 0.75 decades at 400 °C.", "one pair's passages over the highest saddle": {"100 °C": {"r²SCAN": -6.8, "PBEsol": -7.3, "RPBE": -4.8, "optB86b-vdW": -5.7}, "400 °C": {"r²SCAN": 1.7, "PBEsol": 1.4, "RPBE": 2.9, "optB86b-vdW": 2.3}, "800 °C": {"r²SCAN": 5.7, "PBEsol": 5.5, "RPBE": 6.4, "optB86b-vdW": 6.0}}}, "the lowest form, in r²SCAN": {"form": "The guest is on a site of Si, 0.01 Å from its centre. Empty site: Si (5.1 Å from the guest).", "guest's nearest atoms' distances, Å": {"Si": [2.55, 2.55, 2.56, 2.57], "Zr": [2.88, 2.89, 2.89, 2.91]}, "guest's Bader charge, e": -0.81, "guest's Bader volume, Å³": 18.7, "guest's moment, μB": 0.0, "relaxation volume, Å³": -3.1, "atoms around the guest (x y z from it, Å)": "Si -1.81 -0.02 1.79; Si 1.81 -0.01 -1.80; Si -1.82 -0.02 -1.80; Si 1.83 0.02 1.80; Zr 1.89 2.17 -0.02; Zr -1.91 2.17 0.00; Zr -0.01 -2.19 1.89; Zr 0.00 -2.19 -1.91; Si -0.01 2.83 -1.82; Si 1.80 -2.86 -0.01; Si -1.82 -2.86 -0.02; Si 0.04 2.87 1.81"}, "the highest saddle, in r²SCAN": {"on a hop in which": "the guest moves 2.59 Å", "guest's nearest atoms' distances, Å": {"Si": [2.49, 2.65, 2.71, 2.99], "Zr": [2.73, 2.75, 3.16]}, "guest's Bader charge, e": -0.71, "guest's Bader volume, Å³": 21.8, "guest's moment, μB": 0.0, "relaxation volume, Å³": 0.5, "atoms around the guest (x y z from it, Å)": "Si -2.31 0.26 0.89; Si -0.40 -2.48 0.85; Si -0.45 0.24 2.66; Zr 1.50 -2.03 -1.03; Zr -0.53 2.52 0.98; Si 1.36 0.22 -2.65; Zr -2.35 -1.89 -0.94; Si 3.20 0.21 -0.92; Si 1.34 3.00 -0.89"}, "path": {"about": "Energies here are r²SCAN's with the quicker settings, over form A, which is the lowest with the final ones. These hops can be repeated without end, and each round advances the guest by 1.84 Å along [1 0 0] on average.", "forms": {"A": {"energy, eV": 0.0, "form": "The guest is on a site of Si, 0.01 Å from its centre. Empty site: Si (5.1 Å from the guest)."}, "B": {"energy, eV": 0.13, "form": "The guest is on a site of Si, 0.03 Å from its centre. Empty site: Si (3.4 Å from the guest)."}, "C": {"energy, eV": 0.83, "form": "The guest is on a site of Si, 0.01 Å from its centre. Empty or shared sites: Si (2.6 Å from the guest), Si (3.5 Å from the guest). An atom of Si lies off the sites, 2.48 Å from the guest."}, "D": {"energy, eV": 0.79, "form": "The guest is on a site of Si, 0.01 Å from its centre. Empty site: Si (2.6 Å from the guest)."}}, "hops": [{"from": "B", "to": "C", "in which": "an atom of Si moves 2.43 Å", "top, eV": 1.25}, {"from": "C", "to": "D", "in which": "an atom of Si moves 0.96 Å", "top, eV": 0.84}, {"from": "D", "to": "D", "in which": "the guest moves 2.59 Å", "top, eV": 1.41}, {"from": "D", "to": "C", "in which": "an atom of Si moves 0.96 Å", "top, eV": 0.84}, {"from": "C", "to": "B", "in which": "an atom of Si moves 2.43 Å", "top, eV": 1.25}]}, "run_times": ["r²SCAN relaxation of the perfect supercell, in our DFT code (120 atoms): 83 s on 16 vCPUs (AMD EPYC).", "r²SCAN single points at the full cutoff, on the fine mesh with a search for lower electronic states, and on the coarse mesh, in our DFT code, 8 runs (119 to 120 atoms): 26 to 40 s each on one H100.", "single points in PBEsol, RPBE, optB86b-vdW, in our DFT code, 4 runs (119 to 120 atoms): 9 to 26 s each on one H100.", "relaxations of a reference crystal or molecule in each functional, in our DFT code, 8 runs (1 to 8 atoms): 5 to 55 s each on 8 vCPUs (AMD EPYC, Intel Xeon).", "a search for forms and paths with the learned potential PET-MAD-S 1.6, which only proposes structures (119 atoms): 1,682 s on 8 vCPUs (AMD EPYC).", "a stretch of the search for the lowest path, which is many r²SCAN relaxations and elastic bands, in our DFT code (119 atoms): 536 s on one H100.", "a search for single sites' forms with the learned potential PET-MAD-S 1.6, which only proposes structures, 2 runs (119 to 120 atoms): 208 to 481 s each on 4 vCPUs (AMD EPYC, Intel Xeon).", "r²SCAN relaxations of one site, in our DFT code, 2 runs (119 to 120 atoms): 267 to 427 s each on 8 vCPUs (AMD EPYC, AMD EPYC 9755)."]}